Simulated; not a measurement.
{"series": "Responses to fields and strains: Fluorite oxides with 1 Ti on cation sites, in a cell of 32 formula units, stress-free", "what_changes": "the host", "about": "These values are gathered from the members' own records, and the series may have further members that aren't given here. A pair of members is compared in the methods that have both. The methods disagree on it if two put it in opposite orders, each by more than any stated margin, and it's otherwise too close to tell if one is within that margin. Signs are counted likewise. A percentage is null where the mean size is within the margin. Agreement between methods doesn't show that they're right.", "quantities": [{"quantity": "the polar phase's mean static permittivity", "methods_and_checks": ["DFT, for one domain at 0 K, from structures that the learned potential PET-MAD proposed. Each functional has its own relaxations. Against measurements, the static permittivity of stress-free cells in r²SCAN+rVV10 had errors of −31 to +145% (8 values) in HfO2 and its alloys and −11 to +27% (6 values) in ZrO2 and its alloys."], "members": [{"member": "Hf0.5Zr0.5O2", "r²SCAN+rVV10": 24.1, "r²SCAN": 25.0, "PBEsol": 25.5, "LDA": 23.7, "HSE06": 23.9}, {"member": "HfO2", "r²SCAN+rVV10": 22.0, "r²SCAN": 22.9, "PBEsol": 23.4, "LDA": 22.0, "HSE06": 22.1}, {"member": "ZrO2", "r²SCAN+rVV10": 26.3, "r²SCAN": 27.3, "PBEsol": 27.7, "LDA": 25.5, "HSE06": 25.9}, {"member": "Hf0.75Zr0.25O2", "r²SCAN+rVV10": 23.0, "r²SCAN": 24.0, "PBEsol": 24.5, "LDA": 22.8, "HSE06": 23.1}, {"member": "Hf0.25Zr0.75O2", "r²SCAN+rVV10": 25.3, "r²SCAN": 26.2, "PBEsol": 26.6, "LDA": 24.7, "HSE06": 25.0}], "agreement": {"margin": 0.3, "all methods": {"on_each_member's_sign": {"agree": 5, "disagree": 0}, "on_each_pair's_order": {"agree": 10, "disagree": 0}}, "r²SCAN against r²SCAN+rVV10": {"on_each_member's_sign": {"agree": 5, "disagree": 0}, "on_each_pair's_order": {"agree": 10, "disagree": 0}, "mean_difference": 0.94, "mean_absolute_difference_as_percent_of_the_mean_size": 3.9, "mean_absolute_difference_in_changes_between_members_as_percent_of_their_mean_size": 2.8}, "PBEsol against r²SCAN+rVV10": {"on_each_member's_sign": {"agree": 5, "disagree": 0}, "on_each_pair's_order": {"agree": 10, "disagree": 0}, "mean_difference": 1.4, "mean_absolute_difference_as_percent_of_the_mean_size": 5.8, "mean_absolute_difference_in_changes_between_members_as_percent_of_their_mean_size": 3.7}, "LDA against r²SCAN+rVV10": {"on_each_member's_sign": {"agree": 5, "disagree": 0}, "on_each_pair's_order": {"agree": 10, "disagree": 0}, "mean_difference": -0.4, "mean_absolute_difference_as_percent_of_the_mean_size": 1.7, "mean_absolute_difference_in_changes_between_members_as_percent_of_their_mean_size": 18.3}, "HSE06 against r²SCAN+rVV10": {"on_each_member's_sign": {"agree": 5, "disagree": 0}, "on_each_pair's_order": {"agree": 10, "disagree": 0}, "mean_difference": -0.14, "mean_absolute_difference_as_percent_of_the_mean_size": 0.9, "mean_absolute_difference_in_changes_between_members_as_percent_of_their_mean_size": 12.8}}}, {"quantity": "the polar phase's e33, in C/m²", "methods_and_checks": ["DFT, for one domain at 0 K, from structures that the learned potential PET-MAD proposed. Each functional has its own relaxations. Signs are for an axis along the polarisation, as counted from the fluorite structure. This quantity wasn't checked against measurements in HfO2 or ZrO2."], "members": [{"member": "Hf0.5Zr0.5O2", "r²SCAN+rVV10": -1.66, "r²SCAN": -1.6, "PBEsol": -1.55, "LDA": -1.66, "HSE06": -1.55}, {"member": "HfO2", "r²SCAN+rVV10": -1.47, "r²SCAN": -1.43, "PBEsol": -1.4, "LDA": -1.49, "HSE06": -1.53}, {"member": "ZrO2", "r²SCAN+rVV10": -1.87, "r²SCAN": -1.77, "PBEsol": -1.73, "LDA": -1.85, "HSE06": -1.6}, {"member": "Hf0.75Zr0.25O2", "r²SCAN+rVV10": -1.56, "r²SCAN": -1.52, "PBEsol": -1.47, "LDA": -1.57, "HSE06": -1.57}, {"member": "Hf0.25Zr0.75O2", "r²SCAN+rVV10": -1.76, "r²SCAN": -1.69, "PBEsol": -1.64, "LDA": -1.75, "HSE06": -1.59}], "agreement": {"margin": 0.015, "all methods": {"on_each_member's_sign": {"agree": 5, "disagree": 0}, "on_each_pair's_order": {"agree": 8, "disagree": 1, "too_close_to_tell": 1}}, "r²SCAN against r²SCAN+rVV10": {"on_each_member's_sign": {"agree": 5, "disagree": 0}, "on_each_pair's_order": {"agree": 10, "disagree": 0}, "mean_difference": 0.062, "mean_absolute_difference_as_percent_of_the_mean_size": 3.7, "mean_absolute_difference_in_changes_between_members_as_percent_of_their_mean_size": 15.0}, "PBEsol against r²SCAN+rVV10": {"on_each_member's_sign": {"agree": 5, "disagree": 0}, "on_each_pair's_order": {"agree": 10, "disagree": 0}, "mean_difference": 0.106, "mean_absolute_difference_as_percent_of_the_mean_size": 6.4, "mean_absolute_difference_in_changes_between_members_as_percent_of_their_mean_size": 17.0}, "LDA against r²SCAN+rVV10": {"on_each_member's_sign": {"agree": 5, "disagree": 0}, "on_each_pair's_order": {"agree": 10, "disagree": 0}, "mean_difference": 0.0, "mean_absolute_difference_as_percent_of_the_mean_size": 0.7, "mean_absolute_difference_in_changes_between_members_as_percent_of_their_mean_size": 10.0}, "HSE06 against r²SCAN+rVV10": {"on_each_member's_sign": {"agree": 5, "disagree": 0}, "on_each_pair's_order": {"agree": 8, "disagree": 1, "too_close_to_tell": 1}, "mean_difference": 0.096, "mean_absolute_difference_as_percent_of_the_mean_size": 7.5, "mean_absolute_difference_in_changes_between_members_as_percent_of_their_mean_size": 84.0}}}, {"quantity": "the polar phase's d33 with its plane clamped, in pm/V", "methods_and_checks": ["DFT, for one domain at 0 K, from structures that the learned potential PET-MAD proposed. Each functional has its own relaxations. Signs are for an axis along the polarisation, as counted from the fluorite structure. This quantity wasn't checked against measurements in HfO2 or ZrO2."], "members": [{"member": "Hf0.5Zr0.5O2", "r²SCAN+rVV10": -4.32, "r²SCAN": -4.2, "PBEsol": -4.2, "LDA": -4.31, "HSE06": -3.97}, {"member": "HfO2", "r²SCAN+rVV10": -3.65, "r²SCAN": -3.56, "PBEsol": -3.64, "LDA": -3.71, "HSE06": -3.84}, {"member": "ZrO2", "r²SCAN+rVV10": -5.14, "r²SCAN": -4.86, "PBEsol": -4.88, "LDA": -4.99, "HSE06": -4.16}, {"member": "Hf0.75Zr0.25O2", "r²SCAN+rVV10": -3.95, "r²SCAN": -3.87, "PBEsol": -3.9, "LDA": -4.0, "HSE06": -4.0}, {"member": "Hf0.25Zr0.75O2", "r²SCAN+rVV10": -4.7, "r²SCAN": -4.52, "PBEsol": -4.51, "LDA": -4.65, "HSE06": -4.11}], "agreement": {"margin": 0.05, "all methods": {"on_each_member's_sign": {"agree": 5, "disagree": 0}, "on_each_pair's_order": {"agree": 8, "disagree": 0, "too_close_to_tell": 2}}, "r²SCAN against r²SCAN+rVV10": {"on_each_member's_sign": {"agree": 5, "disagree": 0}, "on_each_pair's_order": {"agree": 10, "disagree": 0}, "mean_difference": 0.15, "mean_absolute_difference_as_percent_of_the_mean_size": 3.4, "mean_absolute_difference_in_changes_between_members_as_percent_of_their_mean_size": 13.1}, "PBEsol against r²SCAN+rVV10": {"on_each_member's_sign": {"agree": 5, "disagree": 0}, "on_each_pair's_order": {"agree": 10, "disagree": 0}, "mean_difference": 0.126, "mean_absolute_difference_as_percent_of_the_mean_size": 2.9, "mean_absolute_difference_in_changes_between_members_as_percent_of_their_mean_size": 17.2}, "LDA against r²SCAN+rVV10": {"on_each_member's_sign": {"agree": 5, "disagree": 0}, "on_each_pair's_order": {"agree": 10, "disagree": 0}, "mean_difference": 0.02, "mean_absolute_difference_as_percent_of_the_mean_size": 1.5, "mean_absolute_difference_in_changes_between_members_as_percent_of_their_mean_size": 13.9}, "HSE06 against r²SCAN+rVV10": {"on_each_member's_sign": {"agree": 5, "disagree": 0}, "on_each_pair's_order": {"agree": 8, "disagree": 0, "too_close_to_tell": 2}, "mean_difference": 0.336, "mean_absolute_difference_as_percent_of_the_mean_size": 9.9, "mean_absolute_difference_in_changes_between_members_as_percent_of_their_mean_size": 79.9}}}, {"quantity": "the tetragonal phase's mean static permittivity", "methods_and_checks": ["DFT, for one domain at 0 K, from structures that the learned potential PET-MAD proposed. Each functional has its own relaxations. Against measurements, the static permittivity of stress-free cells in r²SCAN+rVV10 had errors of −31 to +145% (8 values) in HfO2 and its alloys and −11 to +27% (6 values) in ZrO2 and its alloys."], "members": [{"member": "Hf0.5Zr0.5O2", "r²SCAN+rVV10": 57.9, "r²SCAN": 73.5, "PBEsol": 61.1, "LDA": 45.3, "HSE06": 61.1}, {"member": "HfO2", "r²SCAN+rVV10": 74.5, "r²SCAN": 110.6, "PBEsol": 80.2, "LDA": 54.5, "HSE06": 78.2}, {"member": "ZrO2", "r²SCAN+rVV10": 48.0, "r²SCAN": 54.8, "PBEsol": 50.9, "LDA": 40.2, "HSE06": 50.8}, {"member": "Hf0.75Zr0.25O2", "r²SCAN+rVV10": 68.2, "r²SCAN": 98.7, "PBEsol": 72.3, "LDA": 50.6, "HSE06": 72.2}, {"member": "Hf0.25Zr0.75O2", "r²SCAN+rVV10": 52.3, "r²SCAN": 62.5, "PBEsol": 55.2, "LDA": 42.6, "HSE06": 55.1}], "agreement": {"margin": 0.5, "all methods": {"on_each_member's_sign": {"agree": 5, "disagree": 0}, "on_each_pair's_order": {"agree": 10, "disagree": 0}}, "r²SCAN against r²SCAN+rVV10": {"on_each_member's_sign": {"agree": 5, "disagree": 0}, "on_each_pair's_order": {"agree": 10, "disagree": 0}, "mean_difference": 19.8, "mean_absolute_difference_as_percent_of_the_mean_size": 33.0, "mean_absolute_difference_in_changes_between_members_as_percent_of_their_mean_size": 114.5}, "PBEsol against r²SCAN+rVV10": {"on_each_member's_sign": {"agree": 5, "disagree": 0}, "on_each_pair's_order": {"agree": 10, "disagree": 0}, "mean_difference": 3.76, "mean_absolute_difference_as_percent_of_the_mean_size": 6.2, "mean_absolute_difference_in_changes_between_members_as_percent_of_their_mean_size": 9.9}, "LDA against r²SCAN+rVV10": {"on_each_member's_sign": {"agree": 5, "disagree": 0}, "on_each_pair's_order": {"agree": 10, "disagree": 0}, "mean_difference": -13.5, "mean_absolute_difference_as_percent_of_the_mean_size": 22.5, "mean_absolute_difference_in_changes_between_members_as_percent_of_their_mean_size": 46.9}, "HSE06 against r²SCAN+rVV10": {"on_each_member's_sign": {"agree": 5, "disagree": 0}, "on_each_pair's_order": {"agree": 10, "disagree": 0}, "mean_difference": 3.3, "mean_absolute_difference_as_percent_of_the_mean_size": 5.5, "mean_absolute_difference_in_changes_between_members_as_percent_of_their_mean_size": 4.8}}}, {"quantity": "the monoclinic phase's mean static permittivity", "methods_and_checks": ["DFT, for one domain at 0 K, from structures that the learned potential PET-MAD proposed. Each functional has its own relaxations. Against measurements, the static permittivity of stress-free cells in r²SCAN+rVV10 had errors of −31 to +145% (8 values) in HfO2 and its alloys and −11 to +27% (6 values) in ZrO2 and its alloys."], "members": [{"member": "Hf0.5Zr0.5O2", "r²SCAN+rVV10": 19.2, "r²SCAN": 19.5, "PBEsol": 20.0, "LDA": 19.0, "HSE06": 18.8}, {"member": "HfO2", "r²SCAN+rVV10": 17.9, "r²SCAN": 18.3, "PBEsol": 18.9, "LDA": 18.0, "HSE06": 17.7}, {"member": "ZrO2", "r²SCAN+rVV10": 20.5, "r²SCAN": 20.8, "PBEsol": 21.2, "LDA": 20.1, "HSE06": 20.0}, {"member": "Hf0.75Zr0.25O2", "r²SCAN+rVV10": 18.5, "r²SCAN": 18.9, "PBEsol": 19.4, "LDA": 18.5, "HSE06": 18.3}, {"member": "Hf0.25Zr0.75O2", "r²SCAN+rVV10": 19.9, "r²SCAN": 20.2, "PBEsol": 20.7, "LDA": 19.6, "HSE06": 19.5}], "agreement": {"margin": 0.2, "all methods": {"on_each_member's_sign": {"agree": 5, "disagree": 0}, "on_each_pair's_order": {"agree": 10, "disagree": 0}}, "r²SCAN against r²SCAN+rVV10": {"on_each_member's_sign": {"agree": 5, "disagree": 0}, "on_each_pair's_order": {"agree": 10, "disagree": 0}, "mean_difference": 0.34, "mean_absolute_difference_as_percent_of_the_mean_size": 1.8, "mean_absolute_difference_in_changes_between_members_as_percent_of_their_mean_size": 4.5}, "PBEsol against r²SCAN+rVV10": {"on_each_member's_sign": {"agree": 5, "disagree": 0}, "on_each_pair's_order": {"agree": 10, "disagree": 0}, "mean_difference": 0.84, "mean_absolute_difference_as_percent_of_the_mean_size": 4.4, "mean_absolute_difference_in_changes_between_members_as_percent_of_their_mean_size": 10.6}, "LDA against r²SCAN+rVV10": {"on_each_member's_sign": {"agree": 5, "disagree": 0}, "on_each_pair's_order": {"agree": 10, "disagree": 0}, "mean_difference": -0.16, "mean_absolute_difference_as_percent_of_the_mean_size": 1.0, "mean_absolute_difference_in_changes_between_members_as_percent_of_their_mean_size": 19.7}, "HSE06 against r²SCAN+rVV10": {"on_each_member's_sign": {"agree": 5, "disagree": 0}, "on_each_pair's_order": {"agree": 10, "disagree": 0}, "mean_difference": -0.34, "mean_absolute_difference_as_percent_of_the_mean_size": 1.8, "mean_absolute_difference_in_changes_between_members_as_percent_of_their_mean_size": 12.1}}}]}